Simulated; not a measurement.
{"formula": "Zr3SnP", "space_group": "Cmcm", "property": "electric field gradients and quadrupole couplings", "method": {"name": "r²SCAN", "program": "dft", "known_error": "In our tests on 74 crystals, 83 quadrupole couplings of various elements lay typically 10% from the measured ones, and within 25% four times in five, though small ones can be far off."}, "notes": ["The gradients are for atoms at rest. Vzz is the tensor's principal value of largest size. A coupling is the size of eQVzz/h, for the isotope's tabulated quadrupole moment Q (Stone, IAEA, INDC(NDS)-0833, 2021). A site's number counts its element's sites in the structure's order.", "Spin–orbit coupling is left out, which can move the gradients at and beside Sn. In our tests it moved some heavy elements' by next to nothing, and Bi's in Bi₂Se₃ by over half."], "caution": "Some of these results are doubtful; see the notes after them.", "values": {"sites": {"Zr1": {"Vzz_1e21_V_per_m2": -8.24, "asymmetry": 0.82, "Vzz_axis": "along c", "isotope": "91Zr", "quadrupole_coupling_size_MHz": 35.1, "highest_NQR_line_MHz": 9.55}, "Zr2": {"Vzz_1e21_V_per_m2": 3.23, "asymmetry": 0.52, "Vzz_axis": "at 83° to its shortest bond (to P)", "isotope": "91Zr", "quadrupole_coupling_size_MHz": 13.7, "highest_NQR_line_MHz": 3.93}, "Sn": {"Vzz_1e21_V_per_m2": -2.76, "asymmetry": 0.26}, "P": {"Vzz_1e21_V_per_m2": -1.46, "asymmetry": 0.16}}}, "structure": {"cell": {"a": 3.824, "b": 11.635, "c": 9.661}, "sites": [["Zr", "4c", 0, 0.0543, 0.25], ["Zr", "8f", 0, 0.3608, 0.055], ["Sn", "4c", 0, 0.7471, 0.25], ["P", "4a", 0, 0, 0]], "relaxed_in": "r²SCAN", "starting_structure": "a calculated one from the Open Quantum Materials Database"}, "ground_state": {"method": "r²SCAN", "program": "dft", "energy_above_hull_meV_per_atom": 69, "magnetic_order": "none"}, "notes_on_the_results": {"notes": ["At Sn and P, a coarser mesh of k-points may change the gradient by up to a quarter, or by 0.04 × 10²¹ V/m² where it is small.", "Where the asymmetry is near 1, Vzz's sign and axis say little."]}, "run_times": {"this_property": ["r²SCAN single point with electric field gradients, 2 runs (10 atoms): 13 s (864 k-points) and 33 s (1,800 k-points) on 16 vCPUs (Intel Xeon)."]}}